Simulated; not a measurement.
{"formula": "ScNbC", "space_group": "Pmmn", "property": "electric field gradients and quadrupole couplings", "method": {"name": "r²SCAN", "program": "dft", "known_error": "In our tests on 74 crystals, 83 quadrupole couplings of various elements lay typically 10% from the measured ones, and within 25% four times in five, though small ones can be far off."}, "notes": ["The gradients are for atoms at rest. Vzz is the tensor's principal value of largest size. A coupling is the size of eQVzz/h, for the isotope's tabulated quadrupole moment Q (Stone, IAEA, INDC(NDS)-0833, 2021)."], "caution": "Some of these results are doubtful; see the notes after them.", "values": {"sites": {"Sc": {"Vzz_1e21_V_per_m2": 2.72, "asymmetry": 0.37, "isotope": "45Sc", "quadrupole_coupling_size_MHz": 14.5, "highest_NQR_line_MHz": 3.06}, "Nb": {"Vzz_1e21_V_per_m2": -11.4, "asymmetry": 0.16, "Vzz_axis": "along b (towards a neighbouring C)", "isotope": "93Nb", "quadrupole_coupling_size_MHz": 87.9, "highest_NQR_line_MHz": 14.6}, "C": {"Vzz_1e21_V_per_m2": -0.5, "asymmetry": 0.52}}}, "structure": {"origin_choice": 2, "cell": {"a": 3.262, "b": 4.386, "c": 6.579}, "sites": [["Sc", "2a", 0.25, 0.25, 0.1387], ["Nb", "2a", 0.25, 0.25, 0.5995], ["C", "2b", 0.25, 0.75, 0.6267]], "relaxed_in": "r²SCAN", "starting_structure": "a calculated one from the Alexandria database"}, "ground_state": {"method": "r²SCAN", "program": "dft", "energy_above_hull_meV_per_atom": 0, "magnetic_order": "none"}, "notes_on_the_results": {"notes": ["By Löwdin's projections, Nb's d orbitals hold 4.09 electrons, and dxy + dx²−y² − (dxz + dyz)/2 − dz² is +0.04, with z along the axis of Vzz. These counts move charge from anions to cations, so they compare only between sites with like neighbours, and to about 0.03 electron. A positive imbalance makes Vzz more positive, but uneven p orbitals, which aren't counted, often outweigh it.", "At Sc and C, a coarser mesh of k-points may change the gradient by up to a quarter, or by 0.04 × 10²¹ V/m² where it is small."]}, "run_times": {"this_property": ["r²SCAN single point with electric field gradients (6 atoms, 4,200 k-points): 11 s on 16 vCPUs (AMD EPYC).", "r²SCAN single point with electric field gradients (6 atoms, 1,960 k-points): 17 s on 4 vCPUs (AMD EPYC).", "r²SCAN single point (6 atoms, 880 k-points): 14 s on 4 vCPUs (AMD EPYC).", "Together these used 5.0 vCPU-minutes."]}}